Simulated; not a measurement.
{"formula": "AgSH", "space_group": "Aem2", "property": "lattice thermal conductivity", "of": {"temperature_K": 300}, "method": {"name": "the phonons' Boltzmann equation with three-phonon, four-phonon and isotope scattering, and wave-like tunnelling between branches, on forces from r²SCAN+rVV10", "program": "The DFT code, phono3py 4.13 and FourPhonon 1.3, with our own scripts for the force constants", "known_error": "In our tests near 300 K, some in PBEsol, crystals that were too anharmonic for this method or had imaginary modes came out at 0.3 to 4 times the measured value."}, "notes": ["The crystal is taken as perfectly ordered, and any mixing of its elements on one kind of site, as in a solid solution, would usually lower the conductivity, and greatly if their masses differ widely.", "Wavevectors q are in the reciprocal axes of the conventional cell.", "The remaining notes are on the crystal's structure and ground state.", "r²SCAN+rVV10 puts Cu's and Ag's filled d levels too high, so such a compound's gap is typically 0.6 to 1.1 eV too narrow, and can close."], "caution": "Some of these results are doubtful; see the notes after them.", "values": {"conductivity_W_per_m_K": null}, "structure": {"cell": {"a": 5.887, "b": 6.213, "c": 5.946}, "sites": [["Ag", "4a", 0, 0, 0], ["H", "4c", 0.3826, 0.25, 0.1903], ["S", "4c", 0.3055, 0.25, 0.9757]], "relaxed_in": "r²SCAN+rVV10", "starting_structure": "a calculated one from the Open Quantum Materials Database"}, "ground_state": {"method": "r²SCAN+rVV10", "program": "dft", "energy_above_hull_meV_per_atom": 24, "magnetic_order": "none"}, "notes_on_the_results": {"notes": ["The conductivity isn't settled, since the calculation gives its phonons a mean width of 17.8% of their frequencies, counting none as over 100%, which is too wide for the method, whose limit is 8%. That width may be the method's error, since the crystal has stiff bonds, with phonons up to 2553 cm⁻¹, and where such bonds swing, as in a molecular ion, this method can overstate four-phonon scattering. Without four-phonon scattering, whose calculated rates are unsure once they are so high, the mean width would be 4.8%. The fitted force constants give no imaginary phonon.", "Much of the heat would pass by tunnelling between modes, which this method overestimates in a crystal of weakly bound layers, chains or molecules. The solution itself came to 1.31 W/(m K), as a mean over directions. That and the figures below may be far off, and count as no values. In our tests, crystals that were too anharmonic mostly came out at 0.4 to 0.9 times their measured conductivities, but CuI at 4 times. The force constants were fitted to the forces in 244 randomly displaced supercells, with Born charges found by perturbation theory with r²SCAN.", "By direction, the solution came to 0.84 W/(m K) along a, 0.81 along b and 2.28 along c. Across weak bonds the value is the least sure: in three layered crystals, other random supercells moved it by 11 to 24%, and the ratio of the best direction to the worst by up to 37%.", "The heat capacity is 1.73 MJ/(m³ K). In displacements as large as classical thermal motion's, the cubic forces are 26% of the harmonic ones. The strongest bonds set that figure, which says little of a loosely held atom. Over all the modes, most of which carry little heat, the phonons' widths are on average 17.8% of their frequencies, and would be 4.8% without four-phonon scattering. Four-phonon collisions make 39% of the scattering of those that carry the heat.", "Half of the heat is carried by phonons below 33 cm⁻¹, and nine tenths below 157, in a spectrum that reaches 2553 and whose widest gap runs from 654 to 2531. Half is carried by free paths of over 2.6 nm, in modes that hold 5.9% of the heat capacity. Half is carried by phonons that are faster than 1.4 km/s, and half by those that live longer than 2.1 ps. These medians follow whichever modes still carry the heat, so more scattering can raise them. Those figures are of the mean over directions. In the worst one, half of the heat is carried by modes that hold 5.2% of the heat capacity, and the carriers' velocities have a median component that way of 1.1 km/s, and their lifetimes a median of 1.8 ps. In the best, those are 3.2%, 1.5 km/s and 1.7 ps.", "By frequency, in steps of 50 cm⁻¹ from zero, the shares of the heat are 64, 19, 7, 0, 3 and 4%, with 4% above 300. By branch, counted from the lowest at each wavevector, the first 6 carry 22, 17, 26, 5, 4 and 5%, and the other 12 together 20%.", "These are the 8 modes with the largest shares of the heat on this mesh of 2,178 wavevectors, each with its number of equivalent wavevectors, its frequency, speed and lifetime, and their joint share: branch 3 at q = (1/11, 0, 0), ×2, 12 cm⁻¹, 2.2 km/s, 48 ps, 2.1%; branch 3 at q = (1/11, 0, 1/11), ×4, 19 cm⁻¹, 2.7 km/s, 18 ps, 2.1%; branch 3 at q = (0, 1/9, 1/11), ×4, 18 cm⁻¹, 2.5 km/s, 15 ps, 1.6%; branch 3 at q = (1/11, 1/9, 1/11), ×8, 23 cm⁻¹, 2.2 km/s, 9.2 ps, 1.4%; branch 3 at q = (0, 0, 1/11), ×2, 16 cm⁻¹, 3.1 km/s, 13 ps, 1.1%; branch 3 at q = (1/11, 1/9, 2/11), ×8, 33 cm⁻¹, 2.6 km/s, 5.0 ps, 0.9%; branch 3 at q = (1/11, 1/9, 0), ×4, 20 cm⁻¹, 2.3 km/s, 8.3 ps, 0.8%; branch 2 at q = (0, 0, 1/11), ×2, 5 cm⁻¹, 1.1 km/s, 69 ps, 0.7%. The modes nearest Γ also stand for the longer waves that the mesh misses, so their shares, and those of the lowest frequencies, depend on the mesh. The four-phonon rates are sampled at random, so the lifetime and share of a mode that is scattered mostly that way can be far off.", "It would be 52% higher without four-phonon scattering, the same with one isotope of each element, and 2% lower by relaxation times, which treat every collision as resisting the flow. Tunnelling between modes gives 49% of it, or 0.65 W/(m K), which is left out of the shares of the heat above. Our own correction for the longest sound waves, which phono3py's mesh samples poorly, gives 3% of the conductivity. In grains of 100 nm, whose walls scatter every phonon, it is 1.26 W/(m K), or 96% as much. That includes 0.65 W/(m K) of tunnelling, which was calculated again with the walls' scattering added to the modes' widths. Of the heat in those grains, tunnelling aside, half is carried below 37 cm⁻¹ and nine tenths below 231, and the lowest three branches carry 62%. With tunnelling, the conductivity within such a grain is 0.78 W/(m K) along a, 0.78 along b and 2.22 along c. Tunnelling isn't calculated again for the mean values without four-phonon scattering and with one isotope of each element, but is held at 0.65 W/(m K).", "By the fitted force constants, the lowest optical mode at Γ is 59 cm⁻¹, with 84% of its kinetic energy on Ag and 16% on S; and the lowest mode of the waves that double the cell, at the zone-boundary point q = (0, 0, 1), is 20 cm⁻¹, moving the atoms mostly along b, with 73% of its kinetic energy on Ag and 27% on S. Under 40 cm⁻¹ the fit can be off by tens of cm⁻¹, and can hide a weak instability. A mode can be low because its atoms are heavy, so these shares needn't show which atom is held most loosely.", "At 300 K its phonons are strongly damped. Heat then also shifts their frequencies, which is left out, and can change the value by a third or more. The widths and the four-phonon share may be too high, and the conductivity too low, since the crystal has stiff bonds, with phonons up to 2553 cm⁻¹, and where such bonds swing, as in a molecular ion, this method can overstate four-phonon scattering. Hydrogen's zero-point motion is large, and its effect on the force constants is left out. In our test, r²SCAN gave LiH 1.5 times its measured conductivity, and NaH 3 times a pressed pellet's.", "A separate calculation of its harmonic spectrum, by frozen waves, found no imaginary mode at its own wavevectors.", "The remaining notes are on the crystal's structure and ground state.", "The crystal's relaxation moved far from the starting structure."]}, "run_times": {"this_property": ["Drawing of randomly displaced supercells: 2 s on 4 vCPUs (AMD EPYC).", "r²SCAN+rVV10 single point, 96 runs: from 4 s (30 atoms, 12 k-points) to 25 s (30 atoms, 48 k-points) on 16 vCPUs (Intel Xeon), summing to 12 min.", "r²SCAN+rVV10 single point, 152 runs: from 4 s (18 atoms, 18 k-points) to 21 s (24 atoms, 18 k-points) on 4 vCPUs, summing to 30 min.", "r²SCAN DFPT permittivity and Born charges with their ground state (6 atoms, 150 k-points, further k-points of its own for the field's response): 23 s on 16 vCPUs (Intel Xeon).", "phono3py and FourPhonon, phonon Boltzmann transport with three-phonon scattering and randomly sampled four-phonon processes, after a fit of force constants to given forces (6 atoms, 2,178 three-phonon q-points): 6.7 min on 16 vCPUs (Intel Xeon).", "Together these used 7.0 vCPU-hours."]}}